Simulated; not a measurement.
{"formula": "La6MgCu", "space_group": "I4/mmm", "property": "plasma frequency and Fermi velocity", "method": {"name": "r²SCAN", "program": "The DFT code and BoltzTraP2 26.3.1", "known_error": "In our tests on 28 metals, its plasma frequencies missed the measured ones by 13% in the median and were mostly too high, most of all in the magnets Fe and FeSn, at 1.7 and 2.6 times the measured."}, "notes": ["BoltzTraP2 interpolated the bands from 270 irreducible k-points. The sums over the Fermi surface are at 300 K, without spin–orbit coupling. The plasma frequency is Drude's, unscreened. All electrons are taken to have one mean free path λ, which isn't calculated. Correlations that make electrons heavier are left out.", "These are the figures of the magnetic order that is given, and can change much with that order.", "The remaining notes are on the crystal's structure and ground state.", "r²SCAN can give a metal moments that are too large, or that the real one lacks, and can choose the wrong order."], "structure": {"cell": {"a": 5.418, "c": 18.082}, "sites": [["La", "4e", 0, 0, 0.2479], ["La", "8g", 0, 0.5, 0.105], ["Mg", "2a", 0, 0, 0], ["Cu", "2b", 0, 0, 0.5]], "relaxed_in": "r²SCAN", "starting_structure": "a calculated one from the Alexandria database"}, "values": {"plasma_frequency_eV": 2.79, "rms_fermi_velocity_1e5_m_per_s": 3.05, "resistivity_times_mean_free_path_1e-16_ohm_m2": 21.2, "lowest_plasma_frequency_eV": 1.44, "highest_plasma_frequency_eV": 3.26, "resistivity_times_mean_free_path_along_best_axis_1e-16_ohm_m2": 15.8, "resistivity_times_mean_free_path_along_worst_axis_1e-16_ohm_m2": 66.2}, "ground_state": {"method": "r²SCAN", "program": "dft", "energy_above_hull_meV_per_atom": 59, "magnetic_order": "antiferromagnetic"}, "notes_on_the_results": {"notes": ["The plasma frequency is 3.26 eV in the ab plane and 1.44 along c, with a root mean square of 2.79. On their own k-mesh, these sums have 1.06 states per eV and atom at the Fermi level.", "The resistivity times λ is 15.8 × 10⁻¹⁶ Ω m² in the ab plane and 66.2 along c, with a harmonic mean of 21.2."]}, "run_times": {"this_property": ["r²SCAN single point with band energies, 7 runs (16 atoms, 243 k-points, spin-polarised): from 34 s (bands at 26 k-points) to 3.8 min (bands at 320 k-points) on 16 vCPUs, summing to 11 min.", "BoltzTraP2, band interpolation and Boltzmann transport, 4 runs (16 atoms, 28 bands): from 3 s (126 irreducible k-points) to 4 s (270 irreducible k-points) on 4 vCPUs (AMD EPYC), summing to 15 s.", "Together these used 3.0 vCPU-hours."]}}